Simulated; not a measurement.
{"material": "amorphous Ta₂O₅", "defect": "interstitial H", "method": "These results are calculated by density functional theory, in the hybrid HSE06 unless a key names another functional. The film is modelled by 6 periodic cells, with no surface, which were chosen from 8 for a low energy and a wide gap. First the learned potential PET-MAD-S 1.6 quenched them from the melt at about 70 K/ps, with springs to keep hot anions from pairing. r²SCAN then aged each by keeping whichever of over 100 local disturbances lowered it, and r²SCAN+rVV10 relaxed it to zero stress. Plain r²SCAN then relaxed its atoms once more. Each site is a random hollow of a cell. The film only relaxes about the defect, and isn't melted or annealed with it, so an impurity that was there during growth may be bonded otherwise. The search can move the defect by a bond or more, and to another place at each charge. Our plane-wave PAW DFT code relaxed each charge at fixed volume and spin, first in r²SCAN (500 eV) from distorted starts and from the neighbouring charges' structures, and then in HSE06 (450 eV) from the best of those, at Γ. Spin–orbit coupling and zero-point motion are left out. Charged cells have Kumagai and Oba's correction, and vertical levels that of Gake et al., both in our own code, with the film's dielectric constants from perturbation theory in r²SCAN, at Γ in one to three of its cells.", "known_error": "In our tests, mostly on vacancies, H and main-group guests in oxides and nitrides, a site's thermodynamic level in HSE06 moved by 0.05 eV in VASP at the same structures (root mean square), by 0.2 in a cell four times as large, and by 0.2 with 60% more starts, which moved a mean of six sites by 0.1. Most hardly moved, and a few by 1 eV or more. Those starts moved HSE06's vertical levels by 0.4 eV, and formation energies in both HSE06 and r²SCAN by 0.2, apart from two sites in Si₃N₄. Where we compared them, HSE06's gaps of such cells lay from about 1.5 eV under measured ones (SiO₂ and AlN) to about 1 over (Nb₂O₅), so whether a level near an edge is in a real film's gap isn't settled.", "check_against_measurements": "In HSE06, eleven vertical levels in amorphous oxides were 0.9 eV from measured absorption, photoemission and detrapping energies (root mean square), which misses our bar of 0.6, though an absorption also has the attraction that these leave out. The error in a change was 1.2 eV, against 2.1 for predicting none. HSE06's thermodynamic levels in two silicate glasses failed against redox potentials in melts: under 80% of pairs were in order, and changes were worse than predicting none. A melt compensates each charge and these cells don't, and the errors follow the defect's charge, by about 1 eV for each unit.", "definitions": "A level is the Fermi level at which two relaxed charges are equal in energy, whatever barrier lies between them. A vertical level keeps the atoms of its first charge, and has no attraction between electron and hole. Each method's edges are its own highest filled and lowest empty levels of the same cell with nothing added. They can be tail states, and they and the film's own traps can lie on the miscoordinated atoms that a fast quench leaves. U is the level at which a charge gains an electron less that at which it loses one. It is given only at sites where every carrier is on or beside the defect, so its mean needn't be the difference of the mean levels. A carrier counts as spread if under about half of it lies in a sphere of 15 atoms' volume. So small a cell can't hold a shallow, hydrogen-like state. A state with no unpaired electron is spin-restricted. Each method has its own state of each charge, which is the lowest that it found, except that one with a spread carrier has to be 0.7 eV lower to count, and one with a carrier trapped elsewhere 0.5 eV. Charges that weren't tried can be lower, as the film itself can trap further carriers. A bond is any contact within 0.45 Å of the covalent radii's sum that no third atom bridges at over 80°. Formation energies have the Fermi level at the method's own valence edge, and exchange atoms with H₂ molecules. They leave out what the glass itself gained, where undoing the defect shows a gain. An atom's spin or share is that in its Voronoi cell.", "charges_tried": ["+1", "0", "−1"], "site": "8 of 12", "place_angstrom": [3.06, 1.32, 4.3], "the_host_cells_atoms_by_number_of_bonds_in_r2scan": {"O": {"2": 39, "3": 36}, "Ta": {"5": 3, "6": 19, "7": 7, "8": 1}}, "structure_before_relaxing_made_from_the_r2scan_host": {"lattice_angstrom": [[10.972, 0.326, 0.178], [0.326, 10.692, 0.306], [0.178, 0.302, 11.403]], "positions_angstrom": {"O1": [9.12, 1.11, 5.41], "O2": [6.64, 9.66, 9.04], "O3": [6.94, 6.23, 7.43], "O4": [2.41, 11.3, 6.2], "O5": [-0.69, 6.85, 5.86], "O6": [0.71, 10.57, 8.87], "O7": [4.7, 2.61, 10.35], "O8": [5.0, 7.22, 8.99], "O9": [5.05, 10.96, 4.93], "O10": [4.13, 5.21, 5.41], "O11": [1.78, 2.2, 9.85], "O12": [7.24, 2.14, 0.61], "O13": [6.12, 8.64, 3.87], "O14": [2.3, 6.56, 7.61], "O15": [3.1, 6.68, 10.69], "O16": [1.21, -0.17, 0.06], "O17": [9.2, 5.9, 4.28], "O18": [11.85, 8.94, 10.78], "O19": [10.72, 2.73, 11.84], "O20": [6.11, 3.66, 3.48], "O21": [3.36, 7.73, 4.37], "O22": [10.75, 1.38, 3.61], "O23": [0.74, 7.41, 3.54], "O24": [1.09, 4.45, 0.43], "O25": [10.9, 8.22, 8.24], "O26": [6.83, 5.93, 4.72], "O27": [7.34, 10.65, 6.46], "O28": [9.76, 2.86, 9.66], "O29": [2.49, 4.42, 9.53], "O30": [5.36, 8.13, 11.57], "O31": [5.08, 6.54, 2.51], "O32": [4.83, 9.87, 7.11], "O33": [9.37, 0.71, 1.64], "O34": [8.5, 4.32, 6.14], "O35": [7.92, 8.31, 6.05], "O36": [9.06, 9.84, 4.25], "O37": [0.17, 4.16, 8.31], "O38": [1.68, 2.04, 1.8], "O39": [10.62, 2.53, 6.91], "O40": [9.73, 5.13, 11.0], "O41": [7.64, 4.14, 8.94], "O42": [5.32, 7.67, 6.09], "O43": [-1.21, 10.54, 10.7], "O44": [2.3, 7.06, 1.43], "O45": [9.37, 5.84, 7.84], "O46": [1.03, 5.11, 5.94], "O47": [9.27, 8.24, 10.52], "O48": [0.05, 4.51, 2.79], "O49": [8.17, 2.11, 7.61], "O50": [3.13, 0.96, 8.37], "O51": [4.05, 9.06, 2.14], "O52": [7.53, 6.54, 10.31], "O53": [1.52, 9.93, 2.88], "O54": [2.13, 5.14, 3.78], "O55": [3.35, 3.11, 3.4], "O56": [2.87, 3.1, 7.06], "O57": [10.34, 6.9, 1.13], "O58": [4.72, 1.64, 1.7], "O59": [1.23, 2.74, 4.7], "O60": [5.44, 5.37, 10.97], "O61": [3.26, 9.29, 9.56], "O62": [6.61, 10.23, 1.36], "O63": [3.38, 4.55, 1.39], "O64": [5.05, 10.72, 10.9], "O65": [4.38, 2.5, 5.35], "O66": [4.72, 4.62, 8.47], "O67": [7.19, 1.25, 9.94], "O68": [7.52, 7.62, 1.45], "O69": [7.94, 5.13, 1.75], "O70": [11.21, 10.17, 6.13], "O71": [0.66, 6.06, 9.71], "O72": [6.82, 1.14, 3.43], "O73": [8.72, 3.01, 3.49], "O74": [9.09, 10.19, 8.16], "O75": [5.35, 1.66, 7.69], "Ta76": [2.46, 8.34, 2.86], "Ta77": [4.45, 6.31, 12.17], "Ta78": [7.82, 4.61, 3.48], "Ta79": [5.12, 9.08, 9.89], "Ta80": [0.24, 5.82, 4.24], "Ta81": [0.33, 6.09, 7.58], "Ta82": [2.77, 3.79, 5.21], "Ta83": [5.98, 8.61, 1.94], "Ta84": [0.95, 6.64, -0.04], "Ta85": [8.39, 6.34, 6.15], "Ta86": [1.78, 3.88, 2.24], "Ta87": [0.42, 0.71, 1.55], "Ta88": [5.6, 1.16, 0.05], "Ta89": [11.29, 4.23, 10.46], "Ta90": [8.83, 1.56, -0.27], "Ta91": [9.37, 9.85, 6.15], "Ta92": [8.78, 6.74, 11.74], "Ta93": [8.68, 1.03, 3.46], "Ta94": [0.26, 1.14, 5.36], "Ta95": [10.26, 9.46, 9.58], "Ta96": [5.11, 2.06, 3.51], "Ta97": [3.45, 2.87, 8.94], "Ta98": [7.32, 11.47, 8.37], "Ta99": [3.45, 6.04, 8.92], "Ta100": [6.5, 5.53, 9.11], "Ta101": [6.09, 9.38, 5.7], "Ta102": [3.84, 0.93, 6.44], "Ta103": [4.97, 6.63, 4.59], "Ta104": [2.15, 10.82, 9.91], "Ta105": [9.28, 3.69, 7.79], "H106": [3.06, 1.32, 4.3]}}, "gap_in_hse06_ev": 4.84, "gap_in_r2scan_ev": 3.73, "levels": [{"charges": "+1/0", "above_valence_edge_in_hse06_ev": 4.47, "below_conduction_edge_in_hse06_ev": 0.37, "above_valence_edge_in_r2scan_ev": 3.6, "notes_on_hse06": ["Here a carrier lies mainly on the film's atoms beyond the defect's first neighbours at charge 0, in a trap that the film has anyway or that the defect made."]}, {"charges": "0/−1", "above_valence_edge_in_hse06_ev": 4.07, "below_conduction_edge_in_hse06_ev": 0.77, "above_valence_edge_in_r2scan_ev": 3.2, "notes_on_hse06": ["Here a carrier lies mainly on the film's atoms beyond the defect's first neighbours at charge 0, in a trap that the film has anyway or that the defect made."]}, {"charges": "+1/−1", "above_valence_edge_in_hse06_ev": 4.27, "below_conduction_edge_in_hse06_ev": 0.57, "above_valence_edge_in_r2scan_ev": 3.4}], "vertical_levels": [{"from_charge": "−1", "to_charge": "0", "above_valence_edge_in_hse06_ev": 0.18, "below_conduction_edge_in_hse06_ev": 4.67}], "states_in_hse06": [{"charge": "+1", "unpaired_electrons": 0, "carriers": "on or beside the defect", "lowest_of_the_charges_tried_at_fermi_levels": "below 4.27 eV", "formation_energy_in_hse06_ev": -3.86, "formation_energy_in_r2scan_ev": -3.01, "correction_included_in_hse06_ev": 0.08, "bonds_of_the_added_H": "O at 0.96 Å", "unpaired_electrons_tried_in_either_method": [0], "starts": {"HSE06": 1, "r²SCAN": 23}, "largest_force_ev_per_angstrom": 0.024, "relaxed_positions_of_atoms_that_moved_over_0.15_angstrom": {"O1": [9.28, 0.96, 5.46], "O5": [-0.99, 7.33, 6.08], "O25": [11.12, 8.33, 8.36], "O35": [7.71, 8.3, 5.96], "O46": [0.69, 5.36, 5.94], "O69": [8.04, 5.15, 1.88], "O73": [8.74, 2.98, 3.65], "Ta81": [0.26, 6.2, 7.67], "Ta82": [2.92, 3.73, 5.14], "Ta91": [9.29, 9.61, 6.14], "H106": [0.67, -1.45, 6.12]}}, {"charge": "0", "unpaired_electrons": 1, "carriers": "some trapped elsewhere in the film", "formation_energy_in_hse06_ev": 0.61, "formation_energy_in_r2scan_ev": 0.59, "bonds_of_the_added_H": "O at 0.96 Å", "atoms_with_most_spin": [{"atom": "Ta102", "spin": 0.29, "from_the_added_atom_angstrom": 4.1, "bonds": "O at 1.95, O at 1.96, O at 1.99, O at 1.99, O at 2.05, O at 2.20, O at 2.45 Å"}, {"atom": "Ta97", "spin": 0.26, "from_the_added_atom_angstrom": 5.9, "bonds": "O at 1.90, O at 1.93, O at 2.00, O at 2.02, O at 2.06, O at 2.23 Å"}], "other_minima": [{"uncorrected_energy_over_this_in_hse06_ev": 1.87, "unpaired_electrons": 1, "carriers": "on or beside the defect"}], "unpaired_electrons_tried_in_either_method": [1], "starts": {"HSE06": 2, "r²SCAN": 25}, "largest_force_ev_per_angstrom": 0.028, "relaxed_positions_of_atoms_that_moved_over_0.15_angstrom": {"O1": [9.27, 0.94, 5.38], "O5": [-0.96, 7.33, 5.72], "O35": [7.7, 8.29, 6.01], "O45": [9.45, 5.95, 7.69], "O46": [0.81, 5.33, 5.97], "O49": [8.31, 2.02, 7.64], "O56": [2.74, 3.18, 7.02], "O59": [1.19, 2.88, 4.59], "O74": [9.16, 10.01, 8.07], "O75": [5.57, 1.46, 7.58], "Ta81": [0.37, 6.07, 7.75], "Ta91": [9.31, 9.58, 6.03], "Ta98": [7.47, 11.34, 8.37], "Ta102": [3.87, 1.06, 6.51], "H106": [0.71, -1.47, 5.93]}}, {"charge": "−1", "unpaired_electrons": 0, "lowest_of_the_charges_tried_at_fermi_levels": "above 4.27 eV", "formation_energy_in_hse06_ev": 4.68, "formation_energy_in_r2scan_ev": 3.79, "correction_included_in_hse06_ev": 0.05, "bonds_of_the_added_H": "Ta at 1.94, Ta at 2.04 Å", "other_minima": [{"uncorrected_energy_over_this_in_hse06_ev": 0.18, "unpaired_electrons": 0}], "unpaired_electrons_tried_in_either_method": [0], "starts": {"HSE06": 2, "r²SCAN": 17}, "largest_force_ev_per_angstrom": 0.015, "relaxed_positions_of_atoms_that_moved_over_0.15_angstrom": {"O16": [1.51, -0.05, 0.0], "O19": [10.79, 2.59, 11.78], "O22": [10.84, 1.17, 3.62], "O23": [0.84, 7.4, 3.73], "O53": [0.66, 9.28, 2.08], "Ta76": [2.29, 8.52, 2.79], "Ta87": [0.46, 0.49, 1.53], "H106": [1.98, -0.24, 2.69]}}]}